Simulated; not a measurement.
{"step": "TaBr5* → TaBr4* + Br*", "covered_by": "Si*, 18 in the cell, or 11.8 a nm²", "face": "TaSi₂(10-12)", "about": "Part of a network of reactions for the thermal atomic layer deposition of TaSi2 on itself. The slab was cut from the crystal at rev-vdW-DF2's lattice (a = 4.800, c = 6.586 Å), and is 7.6 Å thick, with its lowest 52% of atoms held and Si outermost. In rev-vdW-DF2 it had the lowest surface energy of 24 endings of 6 low-index faces that aren't polar, each in its smallest cell, at chemical potentials midway between those of the film's equilibria with its two neighbouring solids. In rev-vdW-DF2's tests of this slab with Cl, CO and an adatom, a finer k-mesh than the energies' moved an energy of adsorption by up to 0.009 eV (0.6%), a wider cell (where the site was the same) by 0.01 eV (0.7%), and more held layers by 0.06 eV (3.8%), where the percentages are of those energies' mean size.", "method": "Plane-wave PAW DFT in our DFT code. rev-vdW-DF2 made the structures and vibrations, from starts that learned potentials proposed, and r²SCAN+rVV10, optB88-vdW and RPBE are single points on those structures. optB88-vdW is close kin to rev-vdW-DF2, so their agreement shows little. RPBE has no dispersion, so it binds large fragments too weakly, to the slab and to each other. A star marks what is adsorbed. Energies are electronic, with no zero-point energy unless they say so. PET-MAD ran with D3 dispersion. The slab is Ta27Si60, with its lowest 45 atoms held, in a cell of 1.53 nm² by 27.5 Å, with a dipole correction. Its k-mesh is 2×2 shifted for structures and 3×3 shifted for energies, which are extrapolated from a Gaussian smearing of 0.2 eV. Each energy had a search for lower electronic states. rev-vdW-DF2's also tested for a magnet, and the other methods have spin only where it found one. In a bond or a structure the slab's atoms are marked (s) and the layer's (l), and z is from the slab's highest atom under the layer alone. Atoms count as bonded within 1.22 times the sum of their covalent radii plus 0.1 Å, and hollows of different stacking aren't told apart. Wavenumbers are with the slab held still, so by the reduced mass the stretch of a bond to one of its atoms is too low, by up to about half where that atom is much the lighter. The layer is held still too, so the stretch of a heavy atom's bond to one of its light atoms can be several times too low. The layer serves as the surface. Its atoms stay near their places in the lowest arrangement found in which all touch the slab, and none of the slab's moves by over about 1.8 Å. Each energy is taken against that layer alone. Whatever the equation names is added to the whole layer. Whether such a layer would form, or last at a process's temperature, isn't tested here. Each reactant and product is at its lowest found, in a cell of its own with the whole layer.", "the_layer_alone_in_rev-vdW-DF2": {"copies_by_their_bonds": {"Si to 1 Si and 1 Ta": 5, "Si to 3 Si and 1 Ta": 4, "Si to 2 Si and 2 Ta": 4, "Si to 1 Si": 2, "Si to 4 Si and 2 Ta": 1, "Si to 1 Si and 2 Ta": 1, "no bond to the slab": 1}, "contacts_of_bonding_length_between_copies": {"Si–Si": 20}, "it_rebuilds_the_face": "It moves atoms of the slab by up to about 1.6 Å."}, "search": "The learned potential PET-MAD began 18 scans and 40 guesses with the bonds half made, and refined the lowest. DFT tried 2 of its lowest paths, and a lower one may exist. Moves between sites are taken to be faster than the step.", "known_errors": ["Against 15 barriers of small molecules on Ru, Rh, Ir and NiAl, derived from measurements (three are those of functionals that match molecular beams, one of them RPBE), the mean absolute error was 0.41 eV (46% of the mean size) in rev-vdW-DF2, 0.50 (55%) in r²SCAN+rVV10, 0.35 (39%) in optB88-vdW and 0.16 (18%) in RPBE. On average rev-vdW-DF2 put the 7 from the gas 0.56 eV (77%) too low, the 5 splittings on the surface 0.29 eV (31%) too low and the 3 recombinations 0.28 eV (22%) too high. In rev-vdW-DF2, 29 differences between them of over 0.2 eV (0.87 on average) were 58% off, and 86% had the right sign. So rev-vdW-DF2 missed our pass mark (0.2 eV and 25%, with differences under 50% off and 85% right in sign). RPBE met it. Trends between faces are barely tested. No measured case had a halogen, a precursor or a large ligand, or was on Mo or a silicide.", "In all 26 whole reactions that were checked against tabulated enthalpies (of metal halides, carbonyls and RuO₄), all four methods put the way from the gaseous precursor to the film too far uphill, by a mean 1.6 to 1.9 eV a molecule (47% to 57% of the mean size). Their spread doesn't show this error, and how it's shared among the steps is unknown.", "That check is of clean faces. Among spectators only two values were checked, water's binding among O on Ru and CO's barrier to burning among O on Rh (with 0.44 of a layer, against the measured 0.5), and the mean absolute error was 0.18 eV (20% of the mean size) in rev-vdW-DF2, 0.33 (37%) in r²SCAN+rVV10, 0.18 (21%) in optB88-vdW and 0.27 (30%) in RPBE. These are too few for a pass.", "A lower arrangement may exist. A fragment that is no step's reactant has seldom had such a start.", "Of 161 random states and tops on covered faces, a search twice as long from another seed found one lower by over 0.1 eV for 29 (18%), by 1.12 eV at most, and only a higher one for 25. It found one for 1 of the 2 that had none.", "In 14 random cases with no spin in the narrower cells, VASP's r²SCAN+rVV10 gave the saddles' heights over their two ends within 0.008 eV of this program's on average (1.0% of their mean size), and 0.04 eV at worst."], "outcome": "The top is a saddle that was converged on DFT's forces, with a negative curvature along its mode. DFT relaxations from its two sides gave the structures before and after it. Those could stop at 0.05 eV/Å, so either may be a shelf and no true minimum.", "top_above_the_reactants_eV": {"covered": {"rev-vdW-DF2": 0.11, "r²SCAN+rVV10": 0.09, "optB88-vdW": -0.01, "RPBE": -0.03, "range": "0.14 eV, of values near zero (0.12 eV without RPBE)"}, "clean": {"rev-vdW-DF2": 0.18, "r²SCAN+rVV10": 0.21, "optB88-vdW": 0.13, "RPBE": 0.32}}, "top_above_the_free_molecule_eV": {"covered": {"rev-vdW-DF2": -1.42, "r²SCAN+rVV10": -1.57, "optB88-vdW": -1.52, "RPBE": -0.07, "range": "1.50 eV, 131% of their mean size (0.15 eV without RPBE)", "signs": "agree"}, "clean": {"rev-vdW-DF2": -1.98, "r²SCAN+rVV10": -2.01, "optB88-vdW": -1.86, "RPBE": -0.01}}, "rise_of_the_top_from_the_clean_face_eV": {"rev-vdW-DF2": 0.56, "r²SCAN+rVV10": 0.44, "optB88-vdW": 0.34, "RPBE": -0.07, "range": "0.63 eV, 179% of their mean size (0.22 eV without RPBE)", "signs": "differ, but only by RPBE's"}, "rates": {"about": "By transition-state theory, at kT/h over the highest in free energy of the top and the two sides, with no tunnelling, diffusion or count of equivalent paths. Where two fragments meet, a constant is per site, and is to be multiplied by both coverages. The adsorbate's atoms vibrate harmonically on a rigid slab, with imaginary modes and those under 50 cm⁻¹ raised to that, which understates the entropy of what is loosely bound. They leave out the layer's own vibrations and the entropy of its arrangements. The products apart have no energy here, so no rise to them is counted.", "°C": [200, 300, 400], "forward": {"rev-vdW-DF2_zero_point_change_to_the_top_eV": 0.0, "rev-vdW-DF2_prefactor_over_the_top_at_300_°C_per_s": "5.9e+12", "log10_rate_constant_per_s": {"rev-vdW-DF2": [11.6, 11.8, 12.0], "r²SCAN+rVV10": [11.9, 12.0, 12.1], "optB88-vdW": [12.9, 12.9, 12.9], "RPBE": [13.0, 13.1, 13.0], "range": [1.4, 1.3, 1.0], "range_without_RPBE": [1.3, 1.1, 0.9]}}, "from_the_gas": {"about": "Of an ideal gas that is trapped at every collision, and then either leaves or takes this step, on 15 sites a nm².", "collisions_per_site_and_s_at_10_Pa": [3400.0, 3000.0, 2800.0], "log10_chance_per_collision": {"rev-vdW-DF2": [0.0, 0.0, 0.0], "r²SCAN+rVV10": [0.0, 0.0, 0.0], "optB88-vdW": [0.0, 0.0, 0.0], "RPBE": [-4.7, -4.6, -4.5], "range": [4.7, 4.6, 4.5], "range_without_RPBE": [0.0, 0.0, 0.0]}}}, "in_rev-vdW-DF2": {"apart": {"TaBr5*": "Ta to 2 Si; Br to 1 Si (×2)"}, "along_the_path": {"before": {"eV_against_the_top_on_the_structures_mesh": -0.11, "parting_Ta1–Br3_Å": 2.97, "bonded": "Ta to 1 Si; Br to 1 Si"}, "top": {"eV_against_the_top_on_the_structures_mesh": 0.0, "parting_Ta1–Br3_Å": 4.03, "bonded": "Ta to 1 Si; Br to 1 Si"}, "after": {"eV_against_the_top_on_the_structures_mesh": -0.73, "parting_Ta1–Br3_Å": 5.34, "bonded": "Ta to 3 Si; Br to 1 Si (×2)"}}, "at_the_top": {"bonds_to_the_slab_Å": {"Ta1–Si(l)": [2.69], "Br3–Si(l)": [2.27]}, "own_bonds_Å": {"Ta1–Br2": 2.47, "Ta1–Br4": 2.45, "Ta1–Br5": 2.4, "Ta1–Br6": 2.48}, "bader_charge_e": -0.51, "bader_charges_e": {"Ta1": 1.88, "Br2": -0.46, "Br3": -0.64, "Br4": -0.43, "Br5": -0.4, "Br6": -0.46}, "work_function_eV": {"the_layer_alone": 4.92, "with_it": 4.86}, "wavenumbers_cm-1": "15i 17 24 33 42 47 52 56 63 77 86 101 104 195 207 238 240 267", "structure_Å": "Ta1 0.00 0.00 3.43; Br2 -2.44 0.37 3.34; Br3 0.49 3.98 3.76; Br4 0.15 0.86 5.72; Br5 0.30 -2.37 3.65; Br6 2.30 0.75 2.90; Si(l) -0.29 0.57 0.82; Si(l) 0.73 4.30 1.53"}}, "notes": ["Where a top lies below the reactants or the products, the barrier is only the rise to the higher of those."], "doubts": ["Some of these results are doubtful; see the notes after them."], "notes_on_the_results": {"doubts": ["In rev-vdW-DF2 1 of 4 starts of TaBr5* on the clean face didn't stay as they were. The lowest of those became TaBr4* + Br*, 0.38 eV above the given state, which may be short-lived."]}, "run_times": ["a search for a fragment's layers with the learned potential PET-MAD (120 atoms): 3,167 s on 16 vCPUs (AMD EPYC).", "anneals by molecular dynamics, and relaxations with a learned potential, and not DFT (105 atoms): 94 s on one shared H100.", "relaxations with a learned potential, and not DFT (105 atoms): 2 s on one shared H100.", "rev-vdW-DF2 relaxation of a slab in our DFT code, 5 runs (105 atoms): 73 to 305 s each on 16 vCPUs (AMD EPYC, Intel Xeon).", "rev-vdW-DF2 single point on a slab in our DFT code, with a search for lower electronic states, 4 runs (105 to 111 atoms): 32 to 871 s each on 16 vCPUs (AMD EPYC, Intel Xeon).", "a search for a fragment's poses with the learned potential PET-MAD (111 atoms): 1,450 s on 16 vCPUs (AMD EPYC).", "a search for a step's saddles with the learned potential PET-MAD (111 atoms): 1,247 s on 16 vCPUs (Intel Xeon).", "rev-vdW-DF2 search for a saddle and its ends in our DFT code, with the learned potential PET-MAD choosing the steps (111 atoms): 1,289 s on 16 vCPUs (Intel Xeon).", "r²SCAN+rVV10 single point on a slab in our DFT code, with a search for lower electronic states, 2 runs (105 to 111 atoms): 201 to 628 s each on 16 vCPUs (AMD EPYC, Intel Xeon).", "optB88-vdW single point on a slab in our DFT code, with a search for lower electronic states, 2 runs (105 to 111 atoms): 74 to 75 s each on 16 vCPUs (AMD EPYC).", "RPBE single point on a slab in our DFT code, with a search for lower electronic states, 2 runs (105 to 111 atoms): 79 to 232 s each on 16 vCPUs (AMD EPYC, Intel Xeon).", "rev-vdW-DF2 force constants of an adsorbate by finite differences in our DFT code (111 atoms): 719 s on 16 vCPUs (AMD EPYC)."]}